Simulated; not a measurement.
{"formula": "Hf3N2", "space_group": "R-3c", "property": "Bader charges", "method": {"name": "r²SCAN, with Bader's analysis of the density", "program": "our DFT code", "known_error": "In our tests on over 100 crystals, our DFT code's and VASP's mean charges of an element differed by 0.01 e in the median, and by about 0.3 e at most, in perchlorates, where our DFT code's match a calculation with all the electrons."}, "notes": ["A Bader charge is not an oxidation state: in a salt it's usually smaller, and in an alloy it also counts how the atoms share the space.", "Our own script averages the atoms' charges, and gives any maximum of the density on a bond between two like atoms of a non-metal or metalloid to those atoms.", "Electrons between the atoms, as in an electride, count as an atom's unless the density has a maximum there.", "The values leave out spin–orbit coupling."], "structure": {"cell": {"a": 5.571, "c": 15.437}, "sites": [["Hf", "18e", 0.3265, 0, 0.25], ["N", "12c", 0, 0, 0.1621]], "relaxed_in": "r²SCAN", "starting_structure": "a calculated one from the Alexandria database"}, "values": {"mean_charges_e": {"Hf": 1.3, "N": -1.96}, "mean_basin_volumes_Å3": {"Hf": 15.3, "N": 11.6}}, "ground_state": {"method": "r²SCAN", "program": "our DFT code", "energy_above_hull_meV_per_atom": 54, "magnetic_order": "none"}, "notes_on_the_results": {"notes": ["The remaining notes are on the crystal's structure and ground state.", "The crystal lies 54 meV per atom above another structure of this formula, one from the Materials Project in space group R-3m."]}, "run_times": {"this_property": ["Our DFT code, r²SCAN single point with Bader charges (10 atoms, 9×9×9 k-mesh): 36 s on 4 vCPUs (AMD EPYC)."]}}